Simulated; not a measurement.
{"formula": "YPt4In4", "space_group": "P6_3/mmc", "property": "Raman spectrum", "method": {"name": "harmonic modes at Γ, from force constants by perturbation theory in r²SCAN", "program": "The DFT code, with our own scripts for the modes and their symmetries", "known_error": "In our tests on 8 metals, half of 23 measured Raman lines were met within 2.1%, but three were 13 to 15% off."}, "notes": ["The lines' areas aren't calculated.", "The k-points can move a metal's low modes far: in our tests a denser mesh raised one by half in one metal, and made a large imaginary one real in another.", "The values leave out spin–orbit coupling."], "caution": "Some of these results are doubtful; see the notes after them.", "structure": {"cell": {"a": 4.567, "c": 20.069}, "sites": [["Y", "2c", "1/3", "2/3", 0.25], ["Pt", "4f", "1/3", "2/3", 0.0946], ["Pt", "4f", "1/3", "2/3", 0.6799], ["In", "4e", 0, 0, 0.1414], ["In", "4f", "1/3", "2/3", 0.5417]], "relaxed_in": "r²SCAN", "starting_structure": "a calculated one from the Materials Cloud three-dimensional crystals database, as copied in the data set Massive Atomic Diversity"}, "values": {"lines_allowed_by_symmetry": 13, "strongest_line_cm-1": null, "strongest_line_percent_of_area": null, "strongest_line_efficiency_1e-9_per_cm_per_sr": null, "total_efficiency_1e-9_per_cm_per_sr": null, "lines": [{"frequency_cm-1": 29, "symmetry": "E2g", "kinetic_energy_and_motion": "Pt 66%, In 25%"}, {"frequency_cm-1": 50, "symmetry": "E1g", "kinetic_energy_and_motion": "Pt 73%, In 27%"}, {"frequency_cm-1": 78, "symmetry": "E2g", "kinetic_energy_and_motion": "Pt 82%"}, {"frequency_cm-1": 82, "symmetry": "E1g", "kinetic_energy_and_motion": "Pt 88%"}, {"frequency_cm-1": 90, "symmetry": "A1g", "kinetic_energy_and_motion": "In 58%, Pt 42%"}, {"frequency_cm-1": 103, "symmetry": "A1g", "kinetic_energy_and_motion": "In 51%, Pt 49%"}, {"frequency_cm-1": 120, "symmetry": "A1g", "kinetic_energy_and_motion": "Pt 92%"}, {"frequency_cm-1": 129, "symmetry": "E2g", "kinetic_energy_and_motion": "In 80%, Pt 20%"}, {"frequency_cm-1": 129, "symmetry": "E1g", "kinetic_energy_and_motion": "In 80%, Pt 20%"}, {"frequency_cm-1": 151, "symmetry": "E2g", "kinetic_energy_and_motion": "Y 80%, Pt 19%"}, {"frequency_cm-1": 168, "symmetry": "E1g", "kinetic_energy_and_motion": "In 81%, Pt 19%"}, {"frequency_cm-1": 171, "symmetry": "E2g", "kinetic_energy_and_motion": "In 80%"}, {"frequency_cm-1": 177, "symmetry": "A1g", "kinetic_energy_and_motion": "In 83%, Pt 17%"}], "optical_modes_by_where_symmetry_allows_them": {"Raman": "4A1g + 4E1g + 5E2g", "infrared": "4A2u + 4E1u", "neither Raman nor infrared": "5B1g + 4B2u + 4E2u"}}, "ground_state": {"method": "r²SCAN", "program": "dft", "energy_above_hull_meV_per_atom": 0, "magnetic_order": "none"}, "notes_on_the_results": {"notes": ["In r²SCAN the crystal has no gap, so any laser would be in resonance.", "A separate calculation of its harmonic spectrum, by frozen waves, found no imaginary mode at its own wavevectors."]}, "run_times": {"this_property": ["r²SCAN DFPT Γ-point phonons with their ground state (18 atoms, 363 k-points): 40 min on 16 vCPUs (AMD EPYC)."]}}